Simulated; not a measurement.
{"material": "A free film of monoclinic (P2₁/c) Hf0.5Zr0.5O2 with (-111) faces, 6 layers of cations thick, at its crystal's own lattice, bare, doped with 1 × (1 La for Hf and 1 F for O) in the cell", "series": ["A free film of monoclinic (P2₁/c) Hf0.5Zr0.5O2 with (-111) faces, 6 layers of cations thick, at its crystal's own lattice, bare, doped with 1 × (a dopant's neutral group) in the cell. What changes is the dopant.", "A free film of a compound in the phase monoclinic (P2₁/c) with (-111) faces, 6 layers of cations thick, at its crystal's own lattice, bare, doped with 1 × (1 La for the host's cation and 1 F for O) in the cell. What changes is the compound.", "A free film of Hf0.5Zr0.5O2, 6 layers of cations thick, with 4 in each, at its crystal's own lattice, doped with 1 × (1 La for Hf and 1 F for O) in the cell. What changes is the phase and its face."], "method": "Plane-wave PAW DFT in VASP 6.6.1, with static nuclei and a 600 eV cutoff, on a neutral periodic film of Zr12Hf11LaO47F with 14 Å of vacuum and a dipole correction. It was cut from the crystal's r²SCAN+rVV10 structure (indexed on a cell of 5.107, 5.209 and 5.268 Å at 90.0°, 99.2° and 90.0°), with a face of 6.726 × 7.295 Å at 63.6°. Hf and Zr fill alternate planes, which cross the film. Energies are on a 1×2 k-mesh that is shifted off Γ. Levels are on a 2×2 one with Γ, which can miss a band's edge, and so are HSE06's energies, as differences from r²SCAN+rVV10's. One-shot HSE06 is HSE06's energy and levels on r²SCAN+rVV10's orbitals, without self-consistency. There is no vibrational energy, substrate or electrode. The cell has 24 cation sites, 4 in each layer, so the dopants aren't dilute. At each depth the learned potential PET-MAD, with an electrostatic term of ours, searched their sites and surroundings, from the undoped film's r²SCAN+rVV10 structure. The dopants stay in the named layers of cations, or for an anion beside them, and anything that only balances their charge may lie about a layer further. The middle is only 2 layers under a face's, so it isn't the bulk. It is both central layers, which dopants may share, so the sign of the vacuum's step there can depend on which the search took. A dopant may also take a Zr's place, and that Zr then takes a nearby Hf's in its layer. r²SCAN+rVV10 relaxed the lowest few, with every atom free and steps from PET-MAD, and the other functionals' values are single points on the lowest that keeps the phase, or failing that the lowest. For the solution energy the undoped film takes up 1 cation of hexagonal La2O3 and 1 HF and gives off 1 cation of monoclinic HfO2 and 0.5 H2O, with molecules as free ones at 0 K. By our own mark, a doped film keeps its phase if the bonds of the half of its cations that lie furthest from the dopants are, as vectors, within 0.16 Å of the undoped film's on average.", "known_errors": ["r²SCAN+rVV10's segregation energies, against 4 estimated from annealed surfaces (Y in ZrO2 and Al2O3, Ca in MgO and Mg in Al2O3): 143% off on average (our mark is 50%), and 3 are too large in size; 4 of 4 have the right sign. This missed our marks. Their trends across dopants, and the solution energies, are unchecked.", "The crystals' ionisation energies in HSE06, one-shot or self-consistent, against 9 from photoemission on oxides and GaN: 7% off on average (our mark is 10%), and 3 are too large in size; the changes between them are 71% off (mark 50%), and 24 of 27 go the right way. This missed our marks.", "A search with twice the effort, from another seed, found a lower form, by over 0.05 eV a cell, in 3 of 35 of the dopants' depths that keep their phase. The largest gain was 1.05 eV a cell, or 70% of their mean solution energy.", "In PBEsol, Quantum ESPRESSO's energies for each area differ from VASP's by 1.1% on average, in 82 of our bare films.", "On average over the 306 of our bare Hf0.5Zr0.5O2 films that had both, one-shot HSE06 differs from self-consistent HSE06 by 0.2% in the energy for each area, +0.05 eV (+0.6%) in the ionisation energy and +0.13 eV (+2.4%) in the gap.", "A dopant's own empty level may be further off. One-shot gaps are wider than self-consistent ones by 10% in TiO2, 32% in CeO2, and within 5% of them in our other compounds that had both.", "A doped film often has several nearly tied forms, and which is lowest can change the vacuum's step by 1 eV, or as much as its whole size."], "thickness_at_the_crystal's_density_nm": 1.89, "segregation_energy_eV_per_La": {"about": "The film's energy with the dopants there, over that with them in its middle.", "in the top layer": {"r²SCAN+rVV10": -2.514, "r²SCAN": -2.5, "PBEsol": -2.338, "LDA": -2.37, "one-shot HSE06": -2.561, "methods_agree_on_the_sign": "yes"}, "in the second layer": {"r²SCAN+rVV10": -0.044, "r²SCAN": -0.029, "PBEsol": -0.044, "LDA": -0.06, "one-shot HSE06": -0.016, "methods_agree_on_the_sign": "too close to tell"}}, "about_the_edges": "Against the vacuum beside each face. The film's own edges are its last filled and first empty levels, wherever in the film they lie.", "the_undoped_film's_own_edges_eV": {"r²SCAN+rVV10": {"top": {"ionisation_energy": 6.82, "electron_affinity": 2.87}, "bottom": {"ionisation_energy": 6.84, "electron_affinity": 2.89}, "gap": 3.95}, "one-shot HSE06": {"top": {"ionisation_energy": 7.57, "electron_affinity": 2.43}, "bottom": {"ionisation_energy": 7.59, "electron_affinity": 2.44}, "gap": 5.15}}, "about_the_sites": "Coordinations are Hoppe's effective ones, with their weighted bond lengths, and charges are Bader's.", "with_the_dopants": {"in the top layer": {"search": "PET-MAD relaxed 584 starts, of which 0 left the phase, and r²SCAN+rVV10 relaxed 2. Of PET-MAD's starts, 1 came from the forms that like dopants or hosts take. The others ended +0.08 eV from this one.", "r²SCAN+rVV10_change_in_the_bonds_far_from_them_A": 0.0, "that_change_in_each_layer_from_the_top_A": [0.29, 0.07, 0.02, 0.01, 0.0, 0.0], "solution_energy_eV_per_La": {"r²SCAN+rVV10": -2.421, "r²SCAN": -2.357, "PBEsol": -2.215, "LDA": -2.479, "one-shot HSE06": -2.332, "methods_agree_on_the_sign": "yes"}, "change_from_the_undoped_film_in_the_top's_vacuum_over_the_bottom's_eV": {"r²SCAN+rVV10": -0.91, "r²SCAN": -0.91, "PBEsol": -0.87, "LDA": -0.86}, "the_film's_own_edges_eV": {"r²SCAN+rVV10": {"top": {"ionisation_energy": 5.91, "electron_affinity": 1.98}, "bottom": {"ionisation_energy": 6.83, "electron_affinity": 2.9}, "gap": 3.94}, "one-shot HSE06": {"top": {"ionisation_energy": 6.66, "electron_affinity": 1.53}, "bottom": {"ionisation_energy": 7.58, "electron_affinity": 2.45}, "gap": 5.14}}, "r²SCAN+rVV10_sites": [{"what": "La", "depth_under_the_top_layer_A": -0.43, "coordination": 5.9, "bond_A": 2.391, "bader_charge_e": 2.17}, {"what": "F", "depth_under_the_top_layer_A": -1.24, "distances_to_those_before_A": [3.58], "as": "1 F on 2 cations at 2.18 Å, -0.78 e"}]}, "in the second layer": {"search": "PET-MAD relaxed 574 starts, of which 0 left the phase, and r²SCAN+rVV10 relaxed 5. Of PET-MAD's starts, 2 came from the forms that like dopants or hosts take. The others ended +0.02, +0.03, +0.03 and +0.17 eV from this one.", "r²SCAN+rVV10_change_in_the_bonds_far_from_them_A": 0.03, "that_change_in_each_layer_from_the_top_A": [0.16, 0.25, 0.1, 0.03, 0.01, 0.0], "solution_energy_eV_per_La": {"r²SCAN+rVV10": 0.049, "r²SCAN": 0.114, "PBEsol": 0.08, "LDA": -0.169, "one-shot HSE06": 0.212, "methods_agree_on_the_sign": "no"}, "change_from_the_undoped_film_in_the_top's_vacuum_over_the_bottom's_eV": {"r²SCAN+rVV10": 0.48, "r²SCAN": 0.48, "PBEsol": 0.44, "LDA": 0.45}, "the_film's_own_edges_eV": {"r²SCAN+rVV10": {"top": {"ionisation_energy": 7.07, "electron_affinity": 3.34}, "bottom": {"ionisation_energy": 6.6, "electron_affinity": 2.87}, "gap": 3.73}, "one-shot HSE06": {"top": {"ionisation_energy": 7.81, "electron_affinity": 2.89}, "bottom": {"ionisation_energy": 7.34, "electron_affinity": 2.42}, "gap": 4.93}}, "r²SCAN+rVV10_sites": [{"what": "La", "depth_under_the_top_layer_A": 3.01, "coordination": 6.7, "bond_A": 2.359, "bader_charge_e": 2.15}, {"what": "F", "depth_under_the_top_layer_A": 5.29, "distances_to_those_before_A": [2.45], "as": "1 F on 3 cations at 2.26 Å, -0.79 e"}]}, "in the middle": {"search": "PET-MAD relaxed 576 starts, of which 0 left the phase, and r²SCAN+rVV10 relaxed 5. Of PET-MAD's starts, 3 came from the forms that like dopants or hosts take. The others ended +0.00, +0.02, +0.05 and +0.05 eV from this one.", "r²SCAN+rVV10_change_in_the_bonds_far_from_them_A": 0.03, "that_change_in_each_layer_from_the_top_A": [0.02, 0.09, 0.24, 0.1, 0.03, 0.01], "solution_energy_eV_per_La": {"r²SCAN+rVV10": 0.093, "r²SCAN": 0.143, "PBEsol": 0.123, "LDA": -0.108, "one-shot HSE06": 0.228, "methods_agree_on_the_sign": "no"}, "change_from_the_undoped_film_in_the_top's_vacuum_over_the_bottom's_eV": {"r²SCAN+rVV10": 0.37, "r²SCAN": 0.37, "PBEsol": 0.33, "LDA": 0.34}, "the_film's_own_edges_eV": {"r²SCAN+rVV10": {"top": {"ionisation_energy": 6.83, "electron_affinity": 3.19}, "bottom": {"ionisation_energy": 6.47, "electron_affinity": 2.83}, "gap": 3.65}, "one-shot HSE06": {"top": {"ionisation_energy": 7.59, "electron_affinity": 2.73}, "bottom": {"ionisation_energy": 7.23, "electron_affinity": 2.37}, "gap": 4.85}}, "r²SCAN+rVV10_sites": [{"what": "La", "depth_under_the_top_layer_A": 6.22, "coordination": 6.8, "bond_A": 2.352, "bader_charge_e": 2.16}, {"what": "F", "depth_under_the_top_layer_A": 8.48, "distances_to_those_before_A": [2.41], "as": "1 F on 3 cations at 2.24 Å, -0.79 e"}]}}, "r²SCAN+rVV10_structure_with_the_dopants_in_the_top_layer": {"cell_A": [[6.726, 0.0, 0.0], [3.239, 6.537, 0.0], [0.0, 0.0, 32.3]], "fractional_positions": {"F": "0.4722 0.8392 0.7834", "O": "0.3156 0.5326 0.7721; 0.8654 0.9509 0.7717; 0.1096 0.1510 0.7561; 0.8350 0.5500 0.7518; 0.4874 0.1697 0.7229; 0.0482 0.7120 0.7112; 0.4192 0.7996 0.7061; 0.7904 0.2356 0.6845; 0.1468 0.3580 0.6729; 0.7016 0.8775 0.6661; 0.3905 0.5236 0.6500; 0.1162 0.9007 0.6377; 0.7931 0.5512 0.6242; 0.3555 0.0741 0.6196; 0.7126 0.1900 0.6069; 0.0957 0.5947 0.5847; 0.4536 0.7224 0.5746; 0.0083 0.2478 0.5679; 0.6968 0.8927 0.5545; 0.4197 0.2672 0.5400; 0.0982 0.9172 0.5270; 0.6603 0.4397 0.5207; 0.0130 0.5640 0.5084; 0.4017 0.9601 0.4885; 0.7590 0.0884 0.4769; 0.3149 0.6139 0.4700; 0.0017 0.2591 0.4565; 0.7243 0.6327 0.4419; 0.4034 0.2832 0.4296; 0.9650 0.8063 0.4233; 0.3192 0.9304 0.4112; 0.7039 0.3286 0.3904; 0.0662 0.4533 0.3794; 0.6186 0.9818 0.3725; 0.3094 0.6240 0.3595; 0.0298 0.0013 0.3449; 0.7119 0.6507 0.3318; 0.2698 0.1747 0.3251; 0.6253 0.2867 0.3130; 0.0190 0.6916 0.2936; 0.3707 0.8272 0.2829; 0.9224 0.3533 0.2766; 0.6045 0.9942 0.2536; 0.3364 0.3548 0.2432; 0.0283 0.0274 0.2336; 0.5689 0.5371 0.2303; 0.9439 0.6669 0.2166", "La": "0.7100 0.3060 0.7584", "Hf": "0.1970 0.8374 0.7523; 0.5164 0.2150 0.6568; 0.4677 0.7653 0.6425; 0.8132 0.5821 0.5578; 0.7733 0.1318 0.5447; 0.1194 0.9490 0.4604; 0.0775 0.4991 0.4471; 0.4233 0.3151 0.3634; 0.3866 0.8610 0.3489; 0.7349 0.6806 0.2614; 0.6875 0.2393 0.2525", "Zr": "0.1631 0.3924 0.7375; 0.6990 0.8445 0.7325; 0.0334 0.6648 0.6460; 0.9880 0.2137 0.6354; 0.3380 0.0314 0.5505; 0.2982 0.5804 0.5364; 0.6442 0.3960 0.4524; 0.6018 0.9455 0.4393; 0.9488 0.7646 0.3549; 0.9058 0.3163 0.3419; 0.2472 0.1311 0.2607; 0.1986 0.6814 0.2433"}}, "run_times": ["a crystal's r²SCAN+rVV10 relaxation in VASP, with steps from PET-MAD, 2 runs (12 atoms): 255 to 473 s each on 16 vCPUs (AMD EPYC).", "a search of the faces with the learned potential PET-MAD, 2 runs (72 atoms): 281 to 416 s each on 16 vCPUs (AMD EPYC, Intel Xeon).", "a film's r²SCAN+rVV10 relaxation in VASP, with steps from PET-MAD, 16 runs (72 atoms): 932 to 4,144 s each on 16 vCPUs (AMD EPYC, Intel Xeon).", "a search of the dopants' sites with the learned potential PET-MAD, 12 runs (72 atoms): 152 to 341 s each on 32 vCPUs (AMD EPYC, Intel Xeon).", "a search of the dopants' sites with the learned potential PET-MAD, 3 runs (72 atoms): 39 to 147 s each on 8 vCPUs (AMD EPYC).", "a film's single points in VASP, in r²SCAN+rVV10, r²SCAN, PBEsol and the LDA, with Bader's charges by critic2, 4 runs (72 atoms): 1,475 to 2,463 s each on 16 vCPUs (AMD EPYC).", "a film's one-shot HSE06 single point in VASP, after one in r²SCAN+rVV10, 4 runs (72 atoms): 952 to 2,177 s each on 32 vCPUs (AMD EPYC, Intel Xeon).", "a crystal's single points in VASP, in r²SCAN+rVV10, r²SCAN, PBEsol and the LDA, with Bader's charges by critic2, 2 runs (5 to 12 atoms): 186 to 233 s each on 8 vCPUs (AMD EPYC).", "a crystal's one-shot HSE06 single point in VASP, after one in r²SCAN+rVV10, 3 runs (5 to 12 atoms): 135 to 269 s each on 8 vCPUs (AMD EPYC).", "a crystal's r²SCAN+rVV10 relaxation in VASP, with steps from PET-MAD (5 atoms): 461 s on 8 vCPUs (AMD EPYC).", "a crystal's single points in VASP, in r²SCAN+rVV10, r²SCAN, PBEsol and the LDA, with Bader's charges by critic2 (12 atoms): 176 s on 16 vCPUs (AMD EPYC).", "a molecule's r²SCAN+rVV10 relaxation in VASP, and its single points in the other functionals, 2 runs (2 to 3 atoms): 457 to 496 s each on 16 vCPUs (AMD EPYC)."]}